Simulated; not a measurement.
{"formula": "Cs3AcBi2O6", "space_group": "P-3m1", "property": "spin–orbit splittings at the band edges", "method": {"name": "r²SCAN with spin–orbit coupling", "program": "dft", "known_error": "In our tests on 11 semiconductors with no atom heavier than tellurium, r²SCAN's split-off energies were typically 5% under the measured ones (in Carrier and Wei, arXiv:cond-mat/0403409), while its gaps are usually too narrow, and its spin splittings have had only one test against measurement (Sakano et al., arXiv:1205.3005)."}, "notes": ["The bands, and so the gap, were made self-consistent with spin–orbit coupling, with no atom moved.", "The crystal has an inversion, which with time reversal keeps every level twofold, so no band's spins are split.", "The remaining notes are on the crystal's structure and ground state.", "Without spin–orbit coupling, a wide gap in r²SCAN+rVV10 of an oxide of Bi is typically within about 10% of the measured edge of absorption."], "structure": {"cell": {"a": 6.536, "c": 7.849}, "sites": [["Cs", "1a", 0, 0, 0], ["Cs", "2d", "1/3", "2/3", 0.3496], ["Bi", "2d", "1/3", "2/3", 0.8179], ["Ac", "1b", 0, 0, 0.5], ["O", "6i", 0.1761, 0.8239, 0.6888]], "relaxed_in": "r²SCAN+rVV10", "starting_structure": "a calculated one from the Alexandria database"}, "values": {"r²SCAN_gap_without_the_coupling_eV": 3.27, "r²SCAN_gap_with_the_coupling_eV": 3.16, "valence_top_at": "L", "conduction_bottom_at": "Γ", "valence_spin_splitting_meV": 0, "valence_spin_splitting_coefficient_α_eV_Å": 0, "conduction_spin_splitting_meV": 0, "conduction_spin_splitting_coefficient_α_eV_Å": 0}, "ground_state": {"method": "r²SCAN+rVV10", "program": "dft", "energy_above_hull_meV_per_atom": 0, "magnetic_order": "none"}, "notes_on_the_results": {"notes": ["Without the coupling, neither edge is a threefold level that lies clear of the other bands, so no split-off energy is given."]}, "run_times": {"this_property": ["r²SCAN single point, 2 runs (12 atoms): 5 s (36 k-points) and 11 s (144 k-points) on 4 vCPUs (AMD EPYC).", "r²SCAN single point with band energies, 2 runs (12 atoms, 36 k-points): 13 s (bands at 55 k-points) and 24 s (bands at 19 k-points) on 4 vCPUs.", "r²SCAN single point with band energies, 2 runs (12 atoms, 36 k-points): 14 s (bands at 83 k-points) and 15 s (bands at 110 k-points) on 16 vCPUs (Intel Xeon).", "r²SCAN+SOC single point with band energies (12 atoms, 36 k-points, with a search for the band edges over many further k-points): 3.3 min on 16 vCPUs (Intel Xeon).", "Together these used 64 vCPU-minutes."]}}